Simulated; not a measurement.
{"formula": "Cs2MnSnS4", "space_group": "Fddd", "property": "band gap", "method": {"name": "HSE06, without phonons or spin–orbit coupling, but for the values that name the coupling", "program": "dft", "known_error": "In our tests on eight chalcogenides of divalent manganese, HSE06 missed the measured gap by 0.3 eV on average, and was about 1 eV too narrow in the one oxide."}, "notes": ["Whether the gap is direct is judged in the zone of the magnetic cell, which is twice as large as the crystal's primitive cell and folds its bands.", "Excitations within a partly filled d shell can absorb light far below this gap.", "That is with the moments along c, and is only an estimate, since a magnet's band edges may be other states in the two methods.", "The remaining notes are on the crystal's structure and ground state.", "r²SCAN+rVV10 can choose the wrong magnetic order, or give one to a crystal that really has none."], "structure": {"origin_choice": 2, "cell": {"a": 6.132, "b": 13.853, "c": 24.158}, "sites": [["Cs", "16g", 0.125, 0.125, 0.4457], ["Mn", "8a", 0.125, 0.125, 0.125], ["Sn", "8b", 0.125, 0.125, 0.625], ["S", "32h", 0.1197, 0.2791, 0.9295]], "relaxed_in": "r²SCAN+rVV10", "starting_structure": "a calculated one from the Alexandria database"}, "values": {"band_gap_eV": 3.16, "gap_type": "direct", "least_direct_gap_eV": 3.16, "band_gap_with_spin_orbit_eV": 3.16}, "ground_state": {"method": "r²SCAN+rVV10", "program": "dft", "energy_above_hull_meV_per_atom": 18, "band_gap_eV": 2.22, "band_gap_with_spin_orbit_eV": 2.22, "magnetic_order": "antiferromagnetic"}, "notes_on_the_results": {"notes": ["Spin–orbit coupling doesn't change the gap in r²SCAN+rVV10 on this structure, and so is taken not to change HSE06's."]}, "run_times": {"this_property": ["HSE06 single point with band energies (32 atoms, 6 k-points, bands at 6 k-points, spin-polarised): 98 s on 32 vCPUs (Intel Xeon)."]}}